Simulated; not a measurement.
{"formula": "BiIn3Te6", "space_group": "P2_1/m", "property": "point defect", "of": {"defect": "Fe on In's site", "site": ["In", "2e", 0.2086, 0.25, 0.9373]}, "method": {"name": "HSE06 supercell at one k-point, with the atoms held where r²SCAN+rVV10 left them after a search in PBEsol, and corrected for its size", "program": "VASP 6.6.1, with our DFT code for the band gap and the permittivities, and pydefect 0.10.1 for the correction", "known_error": "Twelve levels of V to Ni in five semiconductors, none an oxide or halide, lay 0.2 eV too near the valence band on average and up to 0.75; those tests had no host whose gap r²SCAN closes."}, "notes": ["Where Fe has a partly filled d or f shell, its levels are less sure, since its structures and spins come from semilocal functionals, and a hybrid too can misplace such a shell.", "Only the nearest neighbours are listed, so longer bonds may be left out.", "The remaining notes are on the crystal's structure and ground state.", "Without spin–orbit coupling, the gap in r²SCAN+rVV10 of a compound of Pb, Bi or Po can be far wider than the real one, as it is in PbTe and Bi₂Te₃."], "caution": "Some of these results are doubtful; see the notes after them.", "structure": {"cell": {"a": 12.458, "b": 4.265, "c": 13.889, "beta": 116.92}, "sites": [["Bi", "2e", 0.2268, 0.25, 0.2398], ["In", "2e", 0.2086, 0.25, 0.9373], ["In", "2e", 0.4576, 0.25, 0.6641], ["In", "2e", 0.8454, 0.25, 0.3108], ["Te", "2e", 0.0066, 0.25, 0.7225], ["Te", "2e", 0.2067, 0.25, 0.5665], ["Te", "2e", 0.4352, 0.25, 0.1875], ["Te", "2e", 0.6366, 0.25, 0.5903], ["Te", "2e", 0.6503, 0.25, 0.1016], ["Te", "2e", 0.8723, 0.25, 0.961]], "relaxed_in": "r²SCAN+rVV10", "starting_structure": "a calculated one from the Alexandria database"}, "values": {"host_band_gap_eV": 0.24, "stable_charges": null, "transition_levels": [{"charges": "+1/0", "above_valence_band_eV": null, "below_conduction_band_eV": null}]}, "ground_state": {"method": "r²SCAN+rVV10", "program": "our DFT code", "energy_above_hull_meV_per_atom": 69, "magnetic_order": "none"}, "notes_on_the_results": {"notes": ["Charges from +1 to −3 were calculated, in a supercell of 60 atoms whose images lie 12.5 Å apart. There, at one mean-value k-point, away from Γ, VASP relaxed 28 defect structures with PBEsol, and then, with r²SCAN+rVV10, the best at each charge that the defect held. A relaxation stops, often at its first step in the second functional, once it is predicted to gain under 4 meV more in the first or 8 meV in the second, and that gain is counted. One that runs out of steps may have up to 50 meV left. The size correction (after Kumagai and Oba) uses a static permittivity of 19 to 107 by axis, from our DFT code's perturbation theory with r²SCAN. That functional gives this crystal a direct gap of only 0.51 eV, so the permittivity is a rough one, from a coarse k-mesh that avoids the points of high symmetry. Of three sites it is on the one that is lowest at a charge of −1, by 0.12 and 0.18 eV in PBEsol. Its other charges were started only there, and on another site its levels may differ.", "VASP then ran HSE06 on three of the defect's structures and on the perfect cell, with the atoms held. Those are the states that were stable in r²SCAN or might become so, with any other spin that lay lowest in PBEsol but that neither of the two could hold, and the hybrid hasn't tested any other charge. The valence-band top is the perfect cell's highest level, moved by r²SCAN's step from its k-point to the true top, and the gap of 0.2 eV is HSE06's by our DFT code. Spin–orbit coupling is left out, and may narrow that gap by up to about 1 eV.", "A carrier is widely spread in the hybrid. In so small a cell its exchange with itself and the size correction then make its level too deep, so that isn't settled.", "As the Fermi level rises through the gap, the defect's charge seems to go from +1 to 0. (+1/0) isn't settled, and came out 0.06 eV above the valence-band top and 0.18 eV below the conduction-band bottom. No negative state was found to be stable in the gap.", "Counting from the valence-band top, the study from r²SCAN+rVV10's energies, in the same gap, has no level in the gap.", "At a charge of 0, with three unpaired electrons and 82% of the atoms' spin on one Fe, it has 6 Te at 2.70 to 3.25 Å, where In had 6 Te at 2.91 to 3.34 Å. At a charge of +1, with four unpaired electrons and 89% of the atoms' spin on one Fe, it has 6 Te at 2.71 to 3.38 Å, where In had 6 Te at 2.91 to 3.34 Å.", "In HSE06 some of the charge is in a band at a charge of −1, so that state is left out.", "At a charge of +1 a carrier has a wide orbital, which in so small a cell gains up to 0.07 eV too much by exchange with itself, so it may be bound that much less.", "In r²SCAN another spin lay about as low at a charge of 0. The hybrid may not have been run with that spin, so such a charge may be more stable than it seems here.", "The remaining notes are on the crystal's structure and ground state.", "Spin–orbit coupling takes the ground state's density of states at the Fermi level from 0.00 to 0.02 per eV per atom."]}, "run_times": {"this_property": ["Our DFT code, r²SCAN single point (20 atoms, 18 k-points): 22 s on 4 vCPUs (AMD EPYC).", "Our DFT code, r²SCAN single point (20 atoms, 70 k-points): 16 s on 16 vCPUs (AMD EPYC).", "Our DFT code, r²SCAN single point with band energies, 4 runs (20 atoms, 40 k-points): from 16 s (bands at 15 k-points) to 37 s (bands at 83 k-points) on 16 vCPUs (AMD EPYC), summing to 91 s.", "Our DFT code, HSE06 single point with band energies, 5 runs (20 atoms, 18 k-points): from 5.8 min (bands at 10 k-points) to 11 min (bands at 6 k-points) on 32 vCPUs, summing to 41 min.", "Our DFT code, r²SCAN single point with band energies (20 atoms, 48 k-points, bands at 4 k-points): 16 s on 16 vCPUs (AMD EPYC).", "Our DFT code, r²SCAN DFPT permittivity and Born charges with their ground state (20 atoms, 15 k-points): 6.9 min on 16 vCPUs (AMD EPYC).", "Our DFT code, r²SCAN DFPT Γ-point phonons with their ground state (20 atoms, 15 k-points): 40 min on 16 vCPUs (AMD EPYC).", "pydefect, finite-size charge corrections, 33 runs: 2 to 4 s each on 4 vCPUs, summing to 88 s.", "Its runs, timed or not, include those on the perfect crystal, and the semilocal search for the defect's structures."]}}